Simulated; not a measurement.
{"formula": "CaAsO2Br", "space_group": "P2_1/m", "property": "band gap", "method": {"name": "HSE06, without phonons or spin–orbit coupling, but for the values that name the coupling", "program": "dft", "known_error": "In our tests on crystals other than halides to which it gave 4 to 6 eV, HSE06 missed 14 measured band gaps by 0.4 eV on average, nearly always too narrow, and 28 edges of absorption by as much, either way."}, "notes": ["HSE06's band edges were sought on its k-mesh, at points where the ground state's bands lie at or near their edges, and where its own levels pointed to a narrower gap. So a place that symmetry doesn't fix is usually taken from those bands, and is only rough.", "Coordinates of k are in the reciprocal axes of the conventional cell."], "structure": {"cell": {"a": 6.791, "b": 4.048, "c": 7.107, "beta": 104.51}, "sites": [["Ca", "2e", 0.1865, 0.25, 0.4282], ["As", "2e", 0.1304, 0.25, 0.9097], ["O", "2e", 0.9566, 0.25, 0.0738], ["O", "2e", 0.9813, 0.25, 0.6669], ["Br", "2e", 0.5656, 0.25, 0.2986]], "relaxed_in": "r²SCAN", "starting_structure": "a calculated one from the Open Quantum Materials Database"}, "values": {"band_gap_eV": 4.54, "gap_type": "indirect", "valence_top_at": "near k = (0.32, 0, 0.25)", "conduction_bottom_at": "near k = (0.24, 0.36, 0.32)", "least_direct_gap_eV": 5.11, "least_direct_gap_at": "near k = (0.27, 0.34, 0.23)", "band_gap_with_spin_orbit_eV": 4.52}, "ground_state": {"method": "r²SCAN", "program": "dft", "energy_above_hull_meV_per_atom": 29, "band_gap_eV": 3.77, "magnetic_order": "none"}, "notes_on_the_results": {"notes": ["The gap with spin–orbit coupling is HSE06's, less the 0.02 eV that the coupling takes from the gap in r²SCAN on this structure."]}, "run_times": {"this_property": ["HSE06 single point with band energies (10 atoms, 45 k-points, bands at 11 k-points): 37 s on 16 vCPUs (Intel Xeon).", "r²SCAN+SOC single point with band energies (10 atoms, 54 k-points, with a search for the band edges over many further k-points): 18 s on 16 vCPUs (Intel Xeon).", "Together these used 15 vCPU-minutes.", "Of these, the runs added for a study of the band edges with spin–orbit coupling (methods run: r²SCAN+SOC) used 4.8 vCPU-minutes.", "A calculation may also rest on runs that weren't added for it."]}}